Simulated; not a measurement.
{"material": "amorphous SiO₂/largely crystalline HfO₂ with an oxide layer of 75% Ho and 25% Ce", "family": "dipole layers between amorphous silica and largely crystalline hafnia", "design": {"dopant": "Ho", "codopant": "Ce", "share": 25}, "added_cations_1e14_per_cm2": {"Ce": 1.81, "Ho": 5.44}, "method": "Learned potentials made this structure. NEP89 quenched the two films, and PET-MAD relaxed them, and then, with every mass set to 25 u, melted the middle of the stack at 5000 K, held it at 3200 K for 4.5 ps, cooled it to 1400 K in 9 ps and then to 100 K, and relaxed it. r²SCAN in our DFT code at 500 eV (PAW, Γ point, dipole correction) then relaxed it for up to 12 steps, towards 0.12 eV/Å. Atoms tagged 0 stayed where the potentials put them, and those tagged 2 moved as one body. The undoped stacks' and crystalline oxides' values were calculated beforehand in our DFT code, with the same PAW files. A threshold shift is the vacuum step of a blank, which is the same stack with a layer of HfO₂, less this stack's. The learned potential is poor for open 4f shells, so it melted Y in place of Ho, and only the DFT relaxation tells the two apart. There Ho is trivalent, with its 4f electrons held in the core, so their levels are left out of the gap.", "check_against_measurements": "This method missed its check: for six elements, differences between mean shifts were 0.32 V off, where 0.25 was allowed and predicting no change gives 0.44. That supports a large change's direction, and not its size. The other quantities are unchecked. No measured shift was compared for Ce. No measured shift was compared for Ho.", "limits": "There is no silicon channel, gate metal or fixed charge, and the layer was put at the interface by hand. The potentials have no explicit long-range electrostatics. PET-MAD's energies favour large dipoles more than r²SCAN's do, so it probably exaggerates differences between layers. The slab's free faces can set its gap. The melt's height is fixed by an assumed volume for each oxide, which the added thickness mostly repeats.", "note": "This is one small glass. Its step scatters from glass to glass by 0.6 to 1.2 V, depending on the layer, so only the mean of many is a prediction. A state's shares are as our DFT code divides it among the atoms, and another division would give other shares.", "caution": "Some of these results are doubtful; see the notes after them.", "zero_of_the_shifts": "The blank only adds HfO₂ to HfO₂, which should shift nothing, yet its vacuum step lies 0.26 ± 0.05 V from that of the stack with no layer, for an unknown cause. So the zero of these shifts is unsure by about that much, and those from the blank were mostly more negative than the measured ones.", "threshold_shift_of_all_cells_V": {"mean": -0.411, "standard_error": 0.067, "cells": 126, "mean_from_the_stack_with_no_layer": -0.133}, "r2SCAN": {"vacuum_step_hafnia_less_silica_eV": -2.704, "slab_gap_eV": 0.682, "highest_filled_state_shares": {"Si": 0.04, "O": 0.95, "Hf": 0.0, "Ce": 0.0, "Ho": 0.01}, "lowest_empty_state_shares": {"Si": 0.0, "O": 0.03, "Hf": 0.0, "Ce": 0.97, "Ho": 0.0}, "threshold_shift_V": 0.771, "largest_force_left_eV_per_angstrom": 0.11, "dopants": {"Ce": {"effective_coordination_number": 4.64, "oxygen_bond_angstrom": 2.23, "share_of_its_oxygens_on_Si": 0.2, "share_of_its_oxygens_on_Hf": 0.6}, "Ho": {"effective_coordination_number": 4.73, "oxygen_bond_angstrom": 2.198, "share_of_its_oxygens_on_Si": 0.43, "share_of_its_oxygens_on_Hf": 0.48}}, "Si_O_Si_bridges": 43, "oxygens_on_one_Si": 10, "O_O_bonds": 0}, "structure_from_the_learned_potentials": {"cell_angstrom": [10.5, 10.5, 29.0], "elements": "Si O O O O Si Si O O O Si O Si O O Si Si O Si Si O O O O O O O Si O O Si O O O O O O O Si O Si Si O O Si O Si O O O O Si O O O O Si O O O Si O O Si O O Si O O Si Si Si O Hf Hf O O O O O O O O Hf O Hf O O O O O Hf O Hf O Hf O O O O O Hf Hf O O Hf Hf O O O O O Hf Hf O O O O Hf Hf O O O O Hf Hf O O O O Hf Hf O O Hf Hf O Hf Hf O O O Hf O O O O Ce O O Ho O O O Ho O Ho Ho O Ce Ho Ho O O O", "tags": "000001011011011100101010101100101100001101100101011011011110000110100100221222121111112221212121122121112212111222111122122112111222222112212211111111111111111111111", "positions_angstrom": [[2.89, 8.423, 5.635], [7.888, 6.806, 5.983], [8.286, 2.009, 6.962], [9.665, 8.575, 5.487], [4.387, 8.602, 5.06], [9.816, 2.394, 12.651], [6.776, 9.222, 8.517], [4.271, 3.875, 9.184], [2.751, 6.719, 12.125], [8.072, 8.752, 7.653], [0.665, 10.228, 12.189], [10.491, 8.781, 11.991], [1.938, 3.24, 6.702], [6.528, 10.093, 9.81], [4.504, 6.568, 10.195], [8.002, 6.443, 9.475], [1.843, 8.073, 8.176], [3.144, 2.26, 6.223], [5.55, 5.824, 11.228], [1.388, 6.0, 6.177], [5.946, 2.202, 10.414], [4.971, 0.527, 5.47], [3.508, 8.093, 14.162], [1.742, 9.541, 5.278], [10.184, 0.776, 13.051], [8.966, 5.626, 8.172], [7.013, 5.554, 10.528], [9.188, 7.792, 11.872], [0.643, 9.047, 7.635], [0.4, 2.81, 6.398], [10.104, 1.137, 10.068], [2.182, 4.626, 5.939], [5.39, 6.838, 12.582], [9.221, 6.936, 10.463], [7.006, 9.18, 5.225], [5.868, 2.868, 5.914], [1.496, 6.551, 7.708], [10.315, 5.756, 5.879], [2.473, 9.316, 14.415], [6.878, 7.602, 9.16], [8.16, 8.385, 6.058], [7.502, 10.174, 11.148], [8.847, 0.181, 10.357], [10.125, 0.452, 6.007], [8.85, 5.644, 6.548], [3.25, 10.244, 15.423], [0.329, 9.528, 6.097], [2.234, 7.967, 9.743], [4.987, 1.571, 7.974], [9.823, 2.465, 11.006], [9.259, 6.934, 13.233], [9.874, 1.693, 6.979], [0.901, 0.394, 10.727], [8.45, 2.87, 13.389], [2.157, 7.042, 5.2], [4.977, 4.451, 11.883], [3.923, 6.83, 13.277], [2.198, 5.31, 10.1], [6.922, 0.539, 12.324], [5.635, 9.435, 7.39], [4.702, 1.822, 6.381], [6.578, 3.609, 8.276], [3.113, 8.473, 7.252], [2.92, 6.683, 10.49], [2.054, 10.047, 13.01], [1.97, 3.516, 8.287], [2.729, 3.83, 9.652], [10.328, 1.296, 8.464], [8.047, 4.34, 6.084], [5.432, 2.758, 9.045], [7.188, 3.207, 6.806], [5.518, 9.542, 5.776], [3.491, 2.112, 22.113], [10.49, 0.641, 23.506], [1.648, 7.605, 18.401], [6.986, 2.111, 22.117], [5.236, 4.599, 23.882], [5.241, 7.04, 23.933], [5.255, 8.746, 20.254], [5.242, 9.848, 23.879], [3.526, 8.553, 18.307], [9.126, 5.064, 15.691], [8.8, 8.779, 20.148], [3.52, 10.089, 19.757], [5.182, 6.057, 19.782], [10.488, 4.98, 19.754], [10.487, 4.639, 21.925], [10.485, 7.363, 22.12], [10.496, 9.89, 21.921], [10.403, 3.666, 18.226], [1.743, 9.845, 23.876], [5.394, 7.534, 18.39], [3.488, 4.64, 21.927], [3.506, 4.825, 19.889], [10.488, 2.114, 22.119], [7.073, 5.046, 19.84], [1.71, 8.72, 20.256], [3.489, 7.36, 22.123], [8.736, 4.599, 23.881], [7.196, 6.322, 18.123], [6.993, 7.358, 22.114], [3.306, 5.281, 16.25], [0.012, 10.208, 19.866], [8.753, 6.102, 20.091], [1.743, 1.787, 23.929], [3.491, 0.641, 23.504], [5.308, 2.293, 18.494], [8.735, 7.043, 23.94], [5.177, 0.77, 19.992], [5.201, 3.49, 20.21], [8.756, 3.571, 20.267], [3.495, 9.885, 21.922], [6.989, 5.893, 23.509], [8.737, 3.229, 22.408], [2.251, 3.622, 15.67], [7.082, 3.698, 18.336], [8.649, 2.457, 16.474], [8.716, 0.811, 20.143], [6.988, 0.643, 23.508], [8.738, 8.479, 22.405], [1.805, 0.723, 19.904], [1.736, 4.595, 23.881], [8.743, 9.852, 23.873], [3.472, 4.004, 18.075], [8.718, 2.273, 18.64], [1.738, 8.476, 22.405], [3.652, 1.207, 17.994], [6.987, 1.154, 18.316], [1.928, 6.071, 19.682], [5.236, 1.792, 23.935], [5.238, 3.231, 22.407], [5.242, 8.477, 22.406], [1.732, 7.038, 23.935], [6.989, 9.889, 21.924], [10.484, 5.891, 23.511], [6.951, 10.201, 19.821], [4.856, 6.332, 16.885], [1.739, 3.229, 22.405], [3.486, 5.891, 23.512], [1.003, 8.853, 15.073], [8.737, 1.792, 23.934], [6.99, 4.636, 21.926], [8.723, 7.626, 18.432], [1.763, 3.575, 20.254], [1.01, 1.347, 16.049], [1.885, 6.554, 16.597], [9.032, 8.326, 16.405], [7.275, 4.122, 16.135], [0.21, 9.039, 18.176], [10.381, 6.469, 18.274], [3.614, 1.774, 15.567], [10.279, 1.006, 18.245], [0.565, 3.248, 13.328], [7.855, 8.705, 11.751], [2.911, 3.735, 12.771], [2.494, 2.881, 10.902], [1.712, 2.292, 18.375], [6.239, 2.528, 12.424], [3.663, 5.519, 14.243], [10.166, 10.321, 16.216], [0.036, 3.328, 15.47], [10.137, 6.983, 15.126], [6.932, 8.877, 18.264], [4.298, 2.374, 13.637], [5.442, 2.893, 16.434]]}, "structure_after_r2SCAN": {"cell_angstrom": [10.5, 10.5, 29.0], "elements": "Si O O O O Si Si O O O Si O Si O O Si Si O Si Si O O O O O O O Si O O Si O O O O O O O Si O Si Si O O Si O Si O O O O Si O O O O Si O O O Si O O Si O O Si O O Si Si Si O Hf Hf O O O O O O O O Hf O Hf O O O O O Hf O Hf O Hf O O O O O Hf Hf O O Hf Hf O O O O O Hf Hf O O O O Hf Hf O O O O Hf Hf O O O O Hf Hf O O Hf Hf O Hf Hf O O O Hf O O O O Ce O O Ho O O O Ho O Ho Ho O Ce Ho Ho O O O", "tags": "000001011011011100101010101100101100001101100101011011011110000110100100221222121111112221212121122121112212111222111122122112111222222112212211111111111111111111111", "positions_angstrom": [[2.89, 8.423, 5.635], [7.888, 6.806, 5.983], [8.286, 2.009, 6.962], [9.665, 8.575, 5.487], [4.387, 8.602, 5.06], [10.119, 2.57, 12.635], [6.776, 9.222, 8.517], [4.284, 3.885, 9.122], [3.03, 6.732, 12.042], [8.072, 8.752, 7.653], [0.926, 10.362, 12.103], [10.677, 8.938, 12.018], [1.938, 3.24, 6.702], [6.65, 10.114, 9.818], [4.581, 6.549, 9.948], [8.143, 6.516, 9.416], [1.843, 8.073, 8.176], [3.144, 2.26, 6.223], [5.735, 5.917, 10.943], [1.388, 6.0, 6.177], [5.933, 2.154, 10.358], [4.971, 0.527, 5.47], [3.964, 8.296, 13.849], [1.742, 9.541, 5.278], [10.542, 0.961, 13.059], [8.966, 5.626, 8.172], [7.219, 5.523, 10.388], [9.377, 7.925, 11.807], [0.643, 9.047, 7.635], [0.4, 2.81, 6.398], [10.199, 1.221, 10.059], [2.182, 4.626, 5.939], [5.706, 7.026, 12.198], [9.355, 7.109, 10.374], [7.006, 9.18, 5.225], [5.868, 2.868, 5.914], [1.496, 6.551, 7.708], [10.315, 5.756, 5.879], [2.962, 9.53, 14.13], [6.922, 7.625, 9.21], [8.16, 8.385, 6.058], [7.614, 10.249, 11.158], [8.965, 0.281, 10.425], [10.125, 0.452, 6.007], [8.85, 5.644, 6.548], [3.816, 10.433, 15.091], [0.329, 9.528, 6.097], [2.263, 7.951, 9.738], [4.987, 1.571, 7.974], [9.999, 2.57, 11.001], [9.523, 6.994, 13.114], [9.874, 1.693, 6.979], [1.036, 0.491, 10.626], [8.692, 3.054, 13.333], [2.157, 7.042, 5.2], [5.172, 4.584, 11.68], [4.325, 6.992, 13.026], [2.27, 5.285, 10.156], [7.09, 0.673, 12.322], [5.635, 9.435, 7.39], [4.702, 1.822, 6.381], [6.578, 3.609, 8.276], [3.113, 8.473, 7.252], [3.032, 6.672, 10.391], [2.406, 10.195, 12.743], [1.97, 3.516, 8.287], [2.762, 3.81, 9.627], [10.328, 1.296, 8.464], [8.047, 4.34, 6.084], [5.426, 2.757, 9.008], [7.188, 3.207, 6.806], [5.518, 9.542, 5.776], [4.215, 2.555, 21.725], [11.214, 1.085, 23.118], [2.342, 8.032, 17.941], [7.71, 2.555, 21.729], [5.96, 5.042, 23.494], [5.965, 7.483, 23.545], [5.95, 9.198, 19.884], [5.966, 10.292, 23.491], [4.197, 9.011, 17.934], [9.724, 5.243, 15.419], [9.516, 9.207, 19.8], [4.222, 10.526, 19.368], [5.88, 6.502, 19.501], [11.197, 5.41, 19.348], [11.211, 5.083, 21.538], [11.209, 7.806, 21.732], [11.22, 10.334, 21.533], [11.153, 4.071, 17.817], [2.467, 10.289, 23.489], [6.073, 7.982, 18.096], [4.212, 5.083, 21.539], [4.254, 5.27, 19.515], [11.212, 2.557, 21.731], [7.756, 5.419, 19.393], [2.388, 9.122, 19.847], [4.213, 7.804, 21.735], [9.46, 5.042, 23.493], [7.81, 6.802, 17.844], [7.717, 7.802, 21.726], [3.928, 5.589, 15.999], [0.741, 10.61, 19.484], [9.448, 6.491, 19.702], [2.467, 2.231, 23.541], [4.215, 1.085, 23.116], [6.011, 2.7, 18.115], [9.459, 7.487, 23.552], [5.89, 1.222, 19.619], [5.991, 3.933, 19.819], [9.47, 3.99, 19.856], [4.219, 10.329, 21.534], [7.713, 6.336, 23.122], [9.461, 3.672, 22.02], [2.936, 3.838, 15.535], [7.81, 4.102, 17.805], [9.475, 2.534, 16.084], [9.434, 1.235, 19.776], [7.712, 1.087, 23.12], [9.462, 8.922, 22.017], [2.524, 1.152, 19.608], [2.46, 5.039, 23.493], [9.467, 10.295, 23.485], [4.292, 4.273, 17.774], [9.438, 2.659, 18.286], [2.462, 8.92, 22.017], [4.336, 1.54, 17.672], [7.71, 1.576, 17.959], [2.678, 6.475, 19.186], [5.96, 2.235, 23.548], [5.962, 3.674, 22.02], [5.966, 8.92, 22.018], [2.456, 7.481, 23.547], [7.713, 10.332, 21.536], [11.208, 6.335, 23.123], [7.66, 10.643, 19.453], [5.32, 6.736, 16.741], [2.463, 3.673, 22.018], [4.21, 6.334, 23.125], [1.525, 9.08, 14.853], [9.461, 2.235, 23.547], [7.714, 5.08, 21.538], [9.373, 8.03, 18.122], [2.48, 4.017, 19.88], [1.694, 1.583, 15.65], [2.452, 6.818, 16.205], [9.618, 8.684, 16.081], [8.005, 4.002, 15.419], [0.886, 9.461, 17.772], [11.055, 6.9, 17.903], [4.176, 1.937, 15.326], [11.051, 1.45, 17.921], [0.843, 3.477, 13.256], [8.026, 8.812, 11.801], [3.223, 3.932, 12.598], [2.623, 2.878, 10.905], [2.461, 2.695, 18.116], [6.45, 2.676, 12.222], [4.275, 5.712, 14.044], [10.747, 10.685, 15.859], [0.797, 3.668, 15.426], [10.614, 7.249, 14.873], [7.628, 9.333, 17.919], [4.618, 2.564, 13.383], [6.145, 3.016, 15.985]]}, "notes_on_the_results": {"known_limit": "Where our DFT code holds a lanthanide's 4f shell in the core, it uses pslibrary's PAW files with an added f projector. That projector was set by agreement with VASP, so a repeat in VASP isn't wholly independent. "}, "run_times": ["melt and quench of 2 cells with the learned potential PET-MAD, 64 runs (165 atoms): 2,097 to 5,542 s each on 4 vCPUs (AMD EPYC, Intel Xeon).", "r²SCAN relaxation in our DFT code, 128 runs (165 atoms): 341 to 6,477 s each on 16 vCPUs (AMD EPYC, Intel Xeon).", "HSE06 single point in our DFT code, 4 runs (165 atoms): 601 to 777 s each on 16 vCPUs (AMD EPYC)."]}